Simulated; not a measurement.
{"material": "amorphous SiO₂/largely crystalline HfO₂ with an oxide layer of 75% Y and 25% Mg", "family": "dipole layers between amorphous silica and largely crystalline hafnia", "design": {"dopant": "Mg", "codopant": "Y", "share": 75}, "added_cations_1e14_per_cm2": {"Mg": 1.81, "Y": 5.44}, "method": "Learned potentials made this structure. NEP89 quenched the two films, and PET-MAD relaxed them, and then, with every mass set to 25 u, melted the middle of the stack at 5000 K, held it at 3200 K for 4.5 ps, cooled it to 1400 K in 9 ps and then to 100 K, and relaxed it. r²SCAN at 500 eV (PAW, Γ point, dipole correction) then relaxed it for up to 12 steps, towards 0.12 eV/Å. Atoms tagged 0 stayed where the potentials put them, and those tagged 2 moved as one body. The undoped stacks' and crystalline oxides' values were calculated beforehand in the DFT code, with the same PAW files. A threshold shift is the vacuum step of a blank, which is the same stack with a layer of HfO₂, less this stack's.", "check_against_measurements": "This method missed its check: for six elements, differences between mean shifts were 0.32 V off, where 0.25 was allowed and predicting no change gives 0.44. That supports a large change's direction, and not its size. The other quantities are unchecked. Measured with Y alone, in other stacks: −0.14 V for 0.1 nm of its oxide, and −0.22 V for 0.7 nm (Zheng et al., IEEE Transactions on Electron Devices, 2022).", "limits": "There is no silicon channel, gate metal or fixed charge, and the layer was put at the interface by hand. The potentials have no explicit long-range electrostatics. PET-MAD's energies favour large dipoles more than r²SCAN's do, so it probably exaggerates differences between layers. The slab's free faces can set its gap. The melt's height is fixed by an assumed volume for each oxide, which the added thickness mostly repeats.", "note": "This is one small glass. Its step scatters from glass to glass by 0.6 to 1.2 V, depending on the layer, so only the mean of many is a prediction. A state's shares are as the DFT code divides it among the atoms, and another division would give other shares.", "zero_of_the_shifts": "The blank only adds HfO₂ to HfO₂, which should shift nothing, yet its vacuum step lies 0.26 ± 0.05 V from that of the stack with no layer, for an unknown cause. So the zero of these shifts is unsure by about that much, and those from the blank were mostly more negative than the measured ones.", "threshold_shift_of_all_cells_V": {"mean": -0.417, "standard_error": 0.074, "cells": 127, "mean_from_the_stack_with_no_layer": -0.151}, "r2SCAN": {"vacuum_step_hafnia_less_silica_eV": -0.4, "slab_gap_eV": 4.074, "highest_filled_state_shares": {"O": 0.93, "Si": 0.01, "Hf": 0.01, "Y": 0.04, "Mg": 0.0}, "lowest_empty_state_shares": {"O": 0.47, "Si": 0.06, "Hf": 0.45, "Y": 0.01, "Mg": 0.01}, "threshold_shift_V": -0.367, "largest_force_left_eV_per_angstrom": 0.082, "dopants": {"Mg": {"effective_coordination_number": 4.22, "oxygen_bond_angstrom": 2.012, "share_of_its_oxygens_on_Si": 0.38, "share_of_its_oxygens_on_Hf": 0.5}, "Y": {"effective_coordination_number": 4.74, "oxygen_bond_angstrom": 2.224, "share_of_its_oxygens_on_Si": 0.48, "share_of_its_oxygens_on_Hf": 0.48}}, "Si_O_Si_bridges": 41, "oxygens_on_one_Si": 14, "O_O_bonds": 0}, "structure_from_the_learned_potentials": {"cell_angstrom": [10.5, 10.5, 29.0], "elements": "O Si Si O O Si Si O O Si O O O O O O Si Si O O O O O Si O O O O O Si O O Si Si Si O O O O O Si O Si O O Si O Si O O O O O O Si Si Si O Si O Si O O O O O Si Si Si O O O O O Hf O O O O O Hf O Hf O Hf O O O O Hf O O O O O Hf O Hf Hf O Hf O O Hf Hf O O O O Hf O O Hf O O Hf Hf O Hf Hf O Hf Hf O O O Hf O O O O Hf O Hf O O Hf Hf O O O O O O O Y Y O Mg O O O O O O Y Mg Y O Y Y O O", "tags": "1000100101101101111100110000111110100111001011001001100111001011001001112222122121212212112222211222212112121122122112121111112121122112221111111111111111111111111", "positions_angstrom": [[1.283, 2.99, 10.912], [0.858, 0.258, 6.639], [0.683, 7.931, 6.291], [0.767, 7.976, 7.921], [4.087, 1.242, 11.84], [5.648, 7.048, 6.546], [1.409, 3.101, 6.704], [6.87, 7.047, 11.162], [6.904, 7.275, 5.493], [5.981, 2.875, 15.836], [8.821, 10.25, 12.441], [8.52, 2.298, 8.166], [2.85, 0.178, 14.262], [5.758, 7.497, 14.84], [2.857, 6.079, 8.011], [0.877, 0.654, 12.042], [10.033, 7.336, 13.119], [4.802, 2.32, 10.863], [3.419, 6.277, 15.7], [2.113, 8.184, 9.853], [10.346, 3.455, 6.446], [1.143, 9.414, 5.757], [9.913, 2.749, 12.77], [8.595, 3.19, 11.934], [4.306, 6.373, 5.89], [8.108, 4.556, 6.945], [7.948, 8.412, 7.578], [8.141, 2.042, 5.693], [7.428, 2.68, 12.937], [7.451, 2.486, 9.418], [8.342, 4.732, 11.586], [9.495, 6.981, 11.577], [5.614, 7.99, 10.605], [8.178, 8.204, 5.957], [4.135, 7.604, 15.033], [1.36, 10.481, 8.162], [1.685, 6.778, 5.763], [3.726, 2.989, 9.832], [6.295, 9.088, 9.565], [0.438, 8.718, 12.694], [8.206, 0.493, 6.247], [6.148, 6.028, 7.694], [6.133, 3.699, 13.218], [6.993, 0.261, 7.342], [8.689, 7.514, 14.025], [10.248, 9.947, 11.812], [1.627, 2.932, 8.291], [8.802, 3.104, 6.77], [10.369, 9.588, 10.184], [5.395, 8.51, 7.275], [6.852, 3.969, 9.196], [8.552, 2.325, 10.592], [4.403, 7.048, 10.013], [9.749, 0.4, 6.761], [2.838, 5.842, 6.417], [2.227, 3.6, 9.739], [8.262, 6.2, 10.892], [5.16, 8.866, 11.867], [6.639, 9.308, 8.01], [1.596, 1.596, 6.071], [0.953, 2.306, 12.343], [2.412, 4.269, 6.131], [3.289, 7.925, 13.717], [6.088, 1.732, 9.957], [9.667, 7.594, 5.768], [8.064, 9.692, 5.252], [2.87, 6.68, 9.527], [0.899, 9.18, 9.012], [7.376, 5.182, 8.262], [8.361, 6.025, 9.266], [6.625, 5.044, 13.859], [2.275, 5.241, 10.138], [4.611, 6.554, 21.936], [4.28, 8.303, 23.747], [3.132, 10.054, 23.322], [7.089, 4.804, 23.701], [6.191, 6.745, 17.736], [9.534, 8.307, 23.745], [7.132, 10.057, 21.742], [0.704, 2.948, 18.048], [0.468, 1.304, 22.215], [8.661, 3.074, 18.069], [5.725, 4.803, 22.223], [8.437, 1.208, 19.744], [3.135, 3.053, 23.319], [1.837, 4.809, 23.698], [7.523, 2.646, 15.652], [7.138, 6.548, 21.74], [3.168, 1.25, 20.051], [7.438, 9.912, 19.561], [4.608, 3.054, 21.928], [4.606, 10.056, 21.937], [9.859, 6.557, 21.932], [1.836, 1.304, 23.688], [9.533, 4.809, 23.748], [2.021, 10.085, 19.611], [3.199, 10.421, 17.934], [8.388, 6.554, 23.325], [5.723, 1.306, 22.226], [9.531, 1.3, 23.743], [8.386, 3.055, 23.33], [8.529, 8.17, 19.643], [1.883, 3.058, 21.735], [1.96, 2.887, 19.646], [3.878, 4.784, 17.165], [7.138, 3.054, 21.743], [5.891, 10.172, 18.347], [9.859, 3.058, 21.939], [0.617, 1.285, 20.014], [9.816, 1.247, 18.164], [9.852, 10.054, 21.927], [7.092, 8.304, 23.693], [9.955, 4.753, 18.236], [1.883, 10.051, 21.734], [1.887, 6.553, 21.735], [7.456, 3.157, 19.728], [7.262, 6.507, 19.456], [4.277, 1.308, 23.747], [1.176, 6.15, 15.727], [3.135, 6.553, 23.323], [6.126, 4.736, 20.005], [4.603, 1.274, 18.535], [2.006, 6.689, 19.658], [8.724, 9.942, 17.863], [0.996, 4.76, 20.015], [5.75, 4.397, 16.44], [0.474, 4.808, 22.22], [3.133, 8.4, 19.744], [1.839, 8.306, 23.692], [8.748, 6.483, 17.691], [0.625, 8.277, 19.96], [8.386, 10.053, 23.324], [7.089, 1.308, 23.702], [9.96, 8.264, 18.127], [6.04, 8.198, 20.102], [4.279, 4.8, 23.742], [0.472, 8.308, 22.217], [5.721, 8.305, 22.223], [0.562, 6.335, 13.84], [5.926, 1.692, 20.013], [2.242, 4.276, 16.205], [3.555, 6.131, 18.559], [0.695, 10.052, 18.058], [5.301, 3.584, 11.821], [8.66, 4.918, 19.815], [3.028, 9.578, 12.474], [1.969, 9.887, 16.084], [10.202, 4.798, 16.143], [3.582, 1.872, 13.715], [3.822, 8.69, 16.199], [5.066, 1.92, 16.714], [0.626, 8.087, 16.194], [10.312, 1.311, 16.049], [3.592, 3.262, 18.521], [1.82, 2.704, 13.609], [6.985, 8.814, 13.357], [0.762, 3.06, 15.884], [4.709, 8.306, 18.212], [5.203, 2.86, 14.324], [8.586, 1.179, 14.527], [7.222, 6.099, 15.763], [0.822, 6.413, 18.035], [7.067, 10.34, 14.654]]}, "structure_after_r2SCAN": {"cell_angstrom": [10.5, 10.5, 29.0], "elements": "O Si Si O O Si Si O O Si O O O O O O Si Si O O O O O Si O O O O O Si O O Si Si Si O O O O O Si O Si O O Si O Si O O O O O O Si Si Si O Si O Si O O O O O Si Si Si O O O O O Hf O O O O O Hf O Hf O Hf O O O O Hf O O O O O Hf O Hf Hf O Hf O O Hf Hf O O O O Hf O O Hf O O Hf Hf O Hf Hf O Hf Hf O O O Hf O O O O Hf O Hf O O Hf Hf O O O O O O O Y Y O Mg O O O O O O Y Mg Y O Y Y O O", "tags": "1000100101101101111100110000111110100111001011001001100111001011001001112222122121212212112222211222212112121122122112121111112121122112221111111111111111111111111", "positions_angstrom": [[1.351, 2.974, 10.9], [0.858, 0.258, 6.639], [0.683, 7.931, 6.291], [0.767, 7.976, 7.921], [4.078, 1.255, 11.709], [5.648, 7.048, 6.546], [1.409, 3.101, 6.704], [6.867, 6.997, 11.094], [6.904, 7.275, 5.493], [5.989, 2.821, 15.63], [8.788, 10.245, 12.351], [8.52, 2.298, 8.166], [2.893, 0.082, 14.062], [5.718, 7.473, 14.618], [2.857, 6.079, 8.011], [0.851, 0.645, 11.969], [10.032, 7.322, 13.031], [4.81, 2.322, 10.747], [3.453, 6.083, 15.344], [2.118, 8.194, 9.85], [10.346, 3.455, 6.446], [1.143, 9.414, 5.757], [9.943, 2.755, 12.723], [8.64, 3.208, 11.882], [4.306, 6.373, 5.89], [8.108, 4.556, 6.945], [7.948, 8.412, 7.578], [8.141, 2.042, 5.693], [7.432, 2.685, 12.815], [7.46, 2.485, 9.406], [8.438, 4.751, 11.524], [9.5, 7.048, 11.469], [5.63, 7.962, 10.564], [8.178, 8.204, 5.957], [4.087, 7.474, 14.743], [1.36, 10.481, 8.162], [1.685, 6.778, 5.763], [3.755, 3.004, 9.705], [6.32, 9.076, 9.554], [0.41, 8.731, 12.668], [8.206, 0.493, 6.247], [6.148, 6.028, 7.694], [6.139, 3.71, 13.043], [6.993, 0.261, 7.342], [8.681, 7.479, 13.923], [10.229, 9.94, 11.77], [1.627, 2.932, 8.291], [8.802, 3.104, 6.77], [10.345, 9.576, 10.15], [5.395, 8.51, 7.275], [6.852, 3.969, 9.196], [8.584, 2.327, 10.553], [4.407, 7.049, 9.971], [9.749, 0.4, 6.761], [2.838, 5.842, 6.417], [2.252, 3.604, 9.713], [8.29, 6.209, 10.832], [5.186, 8.871, 11.796], [6.639, 9.308, 8.01], [1.596, 1.596, 6.071], [0.966, 2.275, 12.302], [2.412, 4.269, 6.131], [3.264, 7.799, 13.411], [6.099, 1.701, 9.874], [9.667, 7.594, 5.768], [8.064, 9.692, 5.252], [2.87, 6.675, 9.527], [0.899, 9.18, 9.012], [7.376, 5.182, 8.262], [8.392, 6.029, 9.212], [6.636, 5.053, 13.664], [2.283, 5.238, 10.135], [4.615, 6.448, 21.621], [4.285, 8.198, 23.432], [3.136, 9.948, 23.006], [7.094, 4.698, 23.385], [6.199, 6.69, 17.453], [9.538, 8.201, 23.429], [7.136, 9.951, 21.426], [0.726, 2.811, 17.748], [0.473, 1.198, 21.899], [8.7, 2.972, 17.795], [5.729, 4.697, 21.907], [8.442, 1.104, 19.452], [3.139, 2.948, 23.003], [1.842, 4.703, 23.382], [7.52, 2.546, 15.488], [7.142, 6.442, 21.424], [3.17, 1.14, 19.76], [7.413, 9.825, 19.242], [4.612, 2.948, 21.612], [4.611, 9.951, 21.621], [9.864, 6.452, 21.616], [1.84, 1.198, 23.372], [9.537, 4.703, 23.432], [2.026, 9.98, 19.31], [3.184, 10.339, 17.623], [8.392, 6.448, 23.009], [5.728, 1.2, 21.91], [9.535, 1.194, 23.427], [8.391, 2.949, 23.014], [8.523, 8.084, 19.343], [1.887, 2.952, 21.419], [1.969, 2.785, 19.344], [3.913, 4.682, 16.92], [7.143, 2.949, 21.427], [5.874, 10.086, 18.016], [9.863, 2.952, 21.623], [0.619, 1.174, 19.712], [9.829, 1.139, 17.912], [9.857, 9.948, 21.611], [7.096, 8.198, 23.377], [9.974, 4.634, 17.956], [1.887, 9.945, 21.418], [1.892, 6.448, 21.419], [7.459, 3.065, 19.426], [7.266, 6.416, 19.169], [4.282, 1.203, 23.431], [1.202, 6.035, 15.514], [3.139, 6.447, 23.007], [6.124, 4.636, 19.684], [4.586, 1.175, 18.249], [2.01, 6.594, 19.352], [8.711, 9.848, 17.561], [0.993, 4.658, 19.69], [5.817, 4.33, 16.254], [0.478, 4.702, 21.904], [3.131, 8.305, 19.441], [1.844, 8.2, 23.376], [8.753, 6.358, 17.422], [0.623, 8.159, 19.653], [8.391, 9.948, 23.008], [7.093, 1.202, 23.386], [9.946, 8.166, 17.836], [6.036, 8.109, 19.788], [4.284, 4.694, 23.426], [0.477, 8.202, 21.901], [5.725, 8.199, 21.907], [0.559, 6.251, 13.624], [5.939, 1.567, 19.702], [2.25, 4.171, 16.042], [3.558, 6.067, 18.245], [0.677, 9.928, 17.777], [5.328, 3.605, 11.645], [8.664, 4.814, 19.526], [3.057, 9.53, 12.279], [1.887, 9.789, 15.819], [10.234, 4.684, 15.866], [3.617, 1.795, 13.63], [3.664, 8.493, 15.933], [4.982, 1.888, 16.424], [0.556, 7.984, 15.9], [10.354, 1.168, 15.775], [3.622, 3.187, 18.295], [1.834, 2.621, 13.584], [6.971, 8.801, 13.261], [0.814, 2.936, 15.596], [4.69, 8.222, 17.897], [5.212, 2.868, 14.126], [8.571, 1.098, 14.374], [7.232, 6.085, 15.553], [0.838, 6.32, 17.719], [7.004, 10.319, 14.546]]}, "run_times": ["melt and quench of 2 cells with the learned potential PET-MAD, 64 runs (163 atoms): 2,088 to 6,359 s each on 4 vCPUs (AMD EPYC, Intel Xeon).", "r²SCAN relaxation, 127 runs (163 atoms): 118 to 863 s each on 16 vCPUs (AMD EPYC, Intel Xeon).", "HSE06 single point, 4 runs (163 atoms): 732 to 803 s each on 16 vCPUs (AMD EPYC, Intel Xeon)."]}